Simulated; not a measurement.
{"formula": "SrNiSn3", "space_group": "Cmmm", "property": "Bader charges", "method": {"name": "r²SCAN, with Bader's analysis of the density", "program": "our DFT code", "known_error": "In our tests on over 100 crystals, our DFT code's and VASP's mean charges of an element differed by 0.01 e in the median, and by about 0.3 e at most, in perchlorates, where our DFT code's match a calculation with all the electrons."}, "notes": ["Sites are numbered by element in the order of the structure's list, and are given only where an element's atoms differ by 0.05 e or more.", "A Bader charge is not an oxidation state: in a salt it's usually smaller, and in an alloy it also counts how the atoms share the space.", "Our own script averages the atoms' charges, and gives any maximum of the density on a bond between two like atoms of a non-metal or metalloid to those atoms.", "Electrons between the atoms, as in an electride, count as an atom's unless the density has a maximum there.", "The values leave out spin–orbit coupling."], "structure": {"cell": {"a": 4.531, "b": 24.213, "c": 4.579}, "sites": [["Sr", "4i", 0, 0.1686, 0], ["Ni", "4j", 0, 0.3911, 0.5], ["Sn", "4i", 0, 0.4408, 0], ["Sn", "4j", 0, 0.0594, 0.5], ["Sn", "4j", 0, 0.2865, 0.5]], "relaxed_in": "r²SCAN", "starting_structure": "a calculated one from the Alexandria database"}, "values": {"mean_charges_e": {"Sr": 1.36, "Ni": -0.57, "Sn": -0.27}, "charges_of_unlike_sites_e": {"Sn1": -0.04, "Sn2": -0.04, "Sn3": -0.72}, "mean_basin_volumes_Å3": {"Sr": 19.6, "Ni": 17.8, "Sn": 29.4}}, "ground_state": {"method": "r²SCAN", "program": "our DFT code", "energy_above_hull_meV_per_atom": 2, "magnetic_order": "none"}, "run_times": {"this_property": ["Our DFT code, r²SCAN single point with Bader charges (10 atoms, 432 k-points): 15 s on 16 vCPUs (AMD EPYC)."]}}